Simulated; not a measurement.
{"formula": "Mg3Sc2UN6", "space_group": "C2/m", "property": "band gap", "method": {"name": "HSE06, without phonons or spin–orbit coupling, but for the values that name the coupling", "program": "dft", "known_error": "In our three tests on gaps that end in an empty f level, HSE06 without spin–orbit coupling lay 0 to 1.1 eV above the measured optical gap."}, "notes": ["The change that spin–orbit coupling makes to the gap is from HSE06 made self-consistent with it.", "Coordinates of k are in the reciprocal axes of the conventional cell.", "The remaining notes are on the crystal's structure and ground state.", "In our tests against measurement, r²SCAN bound U₂N₃ too strongly, by 0.12 to 0.15 eV per atom, though it had UN's formation energy right."], "structure": {"cell": {"a": 5.587, "b": 9.693, "c": 5.438, "beta": 109.87}, "sites": [["Mg", "2a", 0, 0, 0], ["Mg", "4g", 0, 0.3284, 0], ["Sc", "4h", 0, 0.1664, 0.5], ["U", "2d", 0, 0.5, 0.5], ["N", "4i", 0.2531, 0, 0.7328], ["N", "8j", 0.2429, 0.3366, 0.739]], "relaxed_in": "r²SCAN", "starting_structure": "a calculated one from the Alexandria database"}, "values": {"band_gap_eV": 2.73, "gap_type": "direct", "valence_top_at": "zone-boundary point k = (0, 1, 0.5)", "conduction_bottom_at": "zone-boundary point k = (0, 1, 0.5)", "least_direct_gap_eV": 2.73, "band_gap_with_spin_orbit_eV": 2.63, "least_direct_gap_with_spin_orbit_eV": 2.63}, "ground_state": {"method": "r²SCAN", "program": "dft", "energy_above_hull_meV_per_atom": 31, "band_gap_eV": 1.55, "band_gap_with_spin_orbit_eV": 1.4, "magnetic_order": "none"}, "run_times": {"this_property": ["HSE06 single point with band energies, 2 runs (12 atoms): 27 s (3×3×3 k-mesh, bands at 1 k-point) and 68 s (80 k-points, bands at 6 k-points) on 16 vCPUs (Intel Xeon).", "HSE06+SOC single point with band energies (12 atoms, 3×3×3 k-mesh, bands at 1 k-point): 1.7 min on 16 vCPUs (Intel Xeon).", "Together these used 52 vCPU-minutes."]}}